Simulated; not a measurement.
{"formula": "BaMn2As2", "space_group": "I4/mmm", "property": "relaxed structure and ground state", "method": {"name": "AM05", "program": "VASP 6.6.1", "in_general": "The crystal is relaxed with density functional theory in VASP, a plane-wave PAW code, using AM05, a GGA functional, with spin. DFT starts from a learned potential's guess (PET-MAD or PET-OMat) where that lies near the starting structure, and from the starting structure too where the guess goes far. A few collinear magnetic orders are tried wherever a moment survives, and the relaxation keeps the starting symmetry unless such an order lowers it. All this is at 0 K, for perfectly ordered crystals, without zero-point energy, spin–orbit coupling, a Hubbard U or long-range dispersion forces. VASP gives the energies, forces and stresses, and our own optimiser moves the atoms and the cell, with the stress corrected for the finite cutoff."}, "structure": {"cell": {"a": 4.009, "c": 13.032}, "sites": [["Ba", "2a", 0, 0, 0], ["Mn", "4d", 0, 0.5, 0.25], ["As", "4e", 0, 0, 0.3573]], "relaxed_in": "AM05", "starting_structure": "a calculated one from the Materials Project", "before_relaxation": {"space_group": "I4/mmm", "cell": {"a": 4.264, "c": 13.381}, "sites": [["Ba", "2a", 0, 0, 0], ["Mn", "4d", 0, 0.5, 0.25], ["As", "4e", 0, 0, 0.3619]]}}, "values": {"volume_Å3_per_atom": 20.95, "density_g_per_cm3": 6.29, "formation_energy_eV_per_atom": -0.61, "band_gap_eV": 0.0, "magnetic_order": "antiferromagnetic", "net_spin_moment_μB_per_formula_unit": 0.0, "largest_atomic_spin_moment_μB": 3.05}, "notes_on_the_results": {"notes": ["Relaxed BaMn₂As₂: space group I4/mmm, 5 atoms in the primitive cell, 20.95 Å³ per atom, 6.29 g/cm³", "Neighbours: Ba has 8 As at 3.39 Å [BaAs₈ cube]. Mn has 4 As at 2.44 Å and 4 Mn at 2.83 Å [MnAs₄ tetrahedron]. As has 4 Mn at 2.44 Å and 4 Ba at 3.39 Å. The shortest Ba–Mn distance is 3.83 Å.", "DFT ends in this structure both from the starting structure and from a learned potential's guess.", "Formation energy: −0.610 eV per atom, from bcc Ba (space group Im-3m), fcc Mn (space group Fm-3m, not its usual form) and grey As (space group R-3m).", "Magnetism: antiferromagnetic, with no net moment. Spins are opposed in all of the Mn–Mn pairs at 2.83 Å and in none at 4.01 Å. The spins form alternating (101) layers, 1.9 Å apart. The moments within atomic spheres, whose radii are about 0.4 of each atom's shortest bond and so grow with it, are Mn ±3.05 μB.", "This is the lowest state found from 22 collinear starts. On one structure close to the final one, rougher runs with fewer k-points give the states these energies in meV per Mn, by the share of Mn–Mn pairs that are opposed: this order (all at 2.83 Å and all at 6.52 Å), −232; all at 2.83 Å and none at 6.52 Å, −200; half at 2.83 Å and half at 6.52 Å, −91; half at 2.83 Å and none at 6.52 Å, −55; parallel (2.0 μB on Mn), 0. With each relaxed and with the full k-points, this state lies 113 meV per Mn below parallel spins. The list leaves out further states, from +8.3 up.", "Band gap (AM05): none, as the valence and conduction bands overlap, by at least 0.04 eV. The density of states at the Fermi level, averaged over about 0.1 eV, is 0.11 per eV per atom."]}, "run_times": {"this_calculation": ["VASP, AM05 single point, 31 runs: from 24 s (5 atoms, 243 k-points, light settings) to 5.3 min (10 atoms, 144 k-points, spin-polarised, light settings) on 16 vCPUs, summing to 42 min.", "VASP, AM05 single point, 3 runs (20 atoms, spin-polarised): from 2.2 min (64 k-points, light settings) to 7.3 min (128 k-points) on 32 vCPUs (AMD EPYC), summing to 16 min.", "The learned potential PET-OMat, finite-difference Hessian to precondition DFT's relaxation, 9 runs: from 7 s to 15 s (both of those: 5 atoms) on 4 vCPUs (Intel Xeon), summing to 94 s.", "VASP, AM05 relaxation, 8 runs (spin-polarised): from 98 s (5 atoms, 72 k-points, 4 steps) to 9.9 min (10 atoms, 128 k-points, 5 steps) on 16 vCPUs, summing to 30 min.", "VASP, AM05 relaxation (20 atoms, 64 k-points, spin-polarised, 6 steps): 22 min on 32 vCPUs (AMD EPYC).", "VASP, AM05 single point with band energies (5 atoms, 512 k-points, bands at 473 k-points, spin-polarised): 5.0 min on 16 vCPUs (AMD EPYC).", "Together these used 41 vCPU-hours."]}}